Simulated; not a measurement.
{"formula": "MgCd4S5", "space_group": "I-4", "property": "point defect", "of": {"defect": "Ni on Mg's site"}, "method": {"name": "r²SCAN+rVV10 supercell at one k-point, searched from several starting structures in PBEsol, corrected for its size, and set against HSE06's band edges", "program": "VASP 6.6.1, with our DFT code for the band edges and the permittivity, and pydefect 0.10.1 for the correction", "known_error": "Twenty-nine levels of Ti to Cu, nearly all in tetrahedral semiconductors, were 0.2 eV from measured ones on average, but both in gaps of over 3.5 eV were 0.8 too high; formation energies were 0.5 eV off for Schottky and Frenkel pairs, nearly all in halides, and a like calculation of neutral oxygen vacancies was 0.8 eV off."}, "notes": ["Charges from +4 to −2 were calculated, in a supercell of 50 atoms whose images lie 10.9 Å apart. There, at one mean-value k-point, away from Γ, VASP relaxed 33 defect structures with PBEsol, and then, with r²SCAN+rVV10, the best at each charge that the defect held. A relaxation stops, often at its first step in the second functional, once it is predicted to gain under 4 meV more in the first or 8 meV in the second, and that gain is counted. One that runs out of steps may have up to 50 meV left. The size correction (after Kumagai and Oba) uses a static permittivity of 8.2.", "Where Ni has a partly filled d or f shell, its levels are less sure, since r²SCAN misplaces such a shell.", "The remaining notes are on the crystal's structure and ground state.", "The gap in r²SCAN+rVV10 is typically 20 to 30% too narrow, by our tests."], "caution": "Some of these results are doubtful; see the notes after them.", "structure": {"cell": {"a": 9.181, "c": 5.81}, "sites": [["Mg", "2a", 0, 0, 0], ["Cd", "8g", 0.1005, 0.2981, 0.5008], ["S", "2c", 0, 0.5, 0.25], ["S", "8g", 0.0966, 0.8053, 0.7585]], "relaxed_in": "r²SCAN+rVV10", "starting_structure": "a calculated one, made by putting other elements into a structure from the Materials Project or the Crystallography Open Database and relaxing it with the learned potential PET-OMat"}, "values": {"host_band_gap_eV": 2.58, "stable_charges": [1, 0, -1], "transition_levels": [{"charges": "+1/0", "above_valence_band_eV": 0.62, "below_conduction_band_eV": 1.96}, {"charges": "0/-1", "above_valence_band_eV": 2.42, "below_conduction_band_eV": 0.16}], "formation_energy_with_fermi_level_at_valence_band_top_eV": {"+2": 0.6, "+1": -0.1, "0": 0.52, "-1": 2.95, "-2": 6.5}, "formation_energy_with_fermi_level_in_mid_gap_eV": 0.52, "growth_for_these_energies": {"favours_the_defect": "most", "chemical_potentials_from_elements_at_0_K_eV": {"Ni": -0.2, "Mg": -2.58}, "in_equilibrium_with": ["the phases into which the crystal would decompose, in its place", "solid MgS from the Materials Project", "solid NiS"]}, "unpaired_electrons": {"+1": 3, "0": 2, "-1": 1}, "capture_of_a_carrier": {"charge_before": 1, "captures": "electron", "zero_phonon_line_eV": 1.96, "relaxation_energy_eV": 0.33, "mean_phonon_energy_meV": 31, "huang_rhys_factor": 10.6, "classical_barrier_to_nonradiative_capture_eV": 2.0, "emission_peak_if_radiative_eV": 1.63, "emission_width_at_300_K_eV": 0.33}}, "ground_state": {"method": "r²SCAN+rVV10", "program": "our DFT code", "energy_above_hull_meV_per_atom": 14, "magnetic_order": "none"}, "notes_on_the_results": {"notes": ["Aligned by the mean electrostatic potential, HSE06's valence-band top lies 0.38 eV below r²SCAN+rVV10's, and its conduction-band bottom 0.23 eV above r²SCAN+rVV10's, whose gap is 1.97 eV with the supercell's settings. Unless it is said below, a deep level stays put while those edges move, so its depth changes by that edge's shift.", "At a charge of 0, with two unpaired electrons and 82% of the atoms' spin on one Ni, it has 4 S at 2.29 Å, where Mg had 4 S at 2.44 Å. At a charge of −1, with one unpaired electron and 89% of the atoms' spin on one Ni, it has 4 S at 2.27 Å, where Mg had 4 S at 2.44 Å. At a charge of +1, with three unpaired electrons and 63% of the atoms' spin on one Ni, it has 4 S at 2.24 Å, where Mg had 4 S at 2.44 Å.", "These energies put the crystal 14 meV per atom above its competing phases of other formulas, which is within the functional's error, so it is taken as level with them, which narrows the chemical potentials' range or fixes them.", "At a charge of +1 the defect can capture an electron from the conduction-band bottom, which frees 1.96 eV. The atoms then move, by 2.7 amu^½ Å in mass-weighted distance, and give 0.33 eV to phonons, so the emission peaks at 1.63 eV. Of that relaxation, 0.12 eV is the correction for the cell's size, mostly for the ions' polarisation beyond it. The motion and its forces are only those within the cell. By the forces that set off that motion, the phonons' mean energy is 31 meV, and so the Huang–Rhys factor is 11. That makes the band 0.24 eV wide at half its height in the cold, and 0.33 eV at 300 K. The two states' parabolas cross 2.0 eV up, which is the classical barrier to capture without light. Any error in HSE06's gap passes into these energies. Stiff modes rule the phonons' mean energy, so the Huang–Rhys factor is a lower bound. This isn't the light of a transition within Ni's own d or f shells, which wasn't calculated. In our tests in GaN, this method's emission peaks were 0.15 to 0.9 eV too low.", "With the Fermi level at the valence-band top, the formation energy is 2.31 eV at a charge of +4. By these runs that charge is never stable, and in a larger cell the defect may not keep it.", "With the Fermi level less than 0.10 eV above the valence-band top its energy is below zero, so it would form until it had pushed the Fermi level back.", "At a charge of −2, where it isn't stable, the last carriers may be the band's own, which only so small a cell holds near the defect. The level (0/−1) lies inside r²SCAN's own conduction band, and would leave the gap if it moved with that edge to HSE06's. An electron that might trap itself beside it wasn't sought. Only the nearest neighbours are listed, so longer bonds may be left out. HSE06 often makes so wide a gap too narrow, by a few tenths of an eV or, in the widest, by over 2 eV, so levels may lie further from one edge or both than is given, and one just inside the true gap may be missed. The edges' error also passes into the formation energies of charged states, and of those with a shallow or localised carrier."]}, "run_times": {"this_property": ["Our DFT code, r²SCAN single point, 2 runs (10 atoms): 8 s (45 k-points) and 16 s (160 k-points) on 4 vCPUs (AMD EPYC).", "Our DFT code, r²SCAN single point with band energies, 2 runs (10 atoms, 45 k-points): 8 s (bands at 3 k-points) and 15 s (bands at 42 k-points) on 4 vCPUs (AMD EPYC).", "Our DFT code, HSE06 single point (10 atoms, 45 k-points): 36 s on 16 vCPUs (AMD EPYC).", "Our DFT code, r²SCAN single point with band energies (10 atoms, 5×5×5 k-mesh, bands at 4 k-points): 12 s on 4 vCPUs (AMD EPYC).", "Our DFT code, r²SCAN DFPT Γ-point phonons, permittivity and Born charges with their ground state (10 atoms, 81 k-points, further k-points of its own for the field's response): 50 s on 16 vCPUs (AMD EPYC).", "pydefect, finite-size charge corrections, 39 runs: 2 to 3 s each on 4 vCPUs, summing to 86 s.", "Its runs, timed or not, include those on the perfect crystal, and any on an element, but not those behind its hull of competing phases."]}}